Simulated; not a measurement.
{"formula": "Mg2NbVO6", "space_group": "R3", "property": "Bader charges", "method": {"name": "r²SCAN+U (U = 1 eV on V), with Bader's analysis of the density", "program": "our DFT code", "known_error": "In our tests on over 100 crystals, our DFT code's and VASP's mean charges of an element differed by 0.01 e in the median, and by about 0.3 e at most, in perchlorates, where our DFT code's match a calculation with all the electrons."}, "notes": ["A Bader charge is not an oxidation state: in a salt it's usually smaller, and in an alloy it also counts how the atoms share the space.", "Our own script averages the atoms' charges, and gives any maximum of the density on a bond between two like atoms of a non-metal or metalloid to those atoms.", "The remaining notes are on the crystal's structure and ground state.", "In our tests on oxides, the gap in r²SCAN with a U missed measured ones by 0.5 eV on average, and was about as often too wide as too narrow.", "r²SCAN+U can choose the wrong magnetic order, or give one to a crystal that really has none."], "structure": {"cell": {"a": 5.138, "c": 13.877}, "sites": [["Mg", "3a", 0, 0, 0], ["Mg", "3a", 0, 0, 0.4945], ["Nb", "3a", 0, 0, 0.2069], ["V", "3a", 0, 0, 0.7071], ["O", "9b", 0.0396, 0.3485, 0.2728], ["O", "9b", 0.042, 0.6856, 0.7743]], "relaxed_in": "r²SCAN+U (U = 1 eV on V)", "starting_structure": "a calculated one from the Alexandria database"}, "values": {"mean_charges_e": {"Mg": 1.76, "Nb": 2.86, "V": 1.98, "O": -1.39}, "mean_basin_volumes_Å3": {"Mg": 4.7, "Nb": 8.9, "V": 8.0, "O": 13.2}}, "ground_state": {"method": "r²SCAN+U", "program": "our DFT code", "energy_above_hull_meV_per_atom": 39, "magnetic_order": "antiferromagnetic"}, "run_times": {"this_property": ["Our DFT code, r²SCAN+U single point with Bader charges (20 atoms, 216 k-points, spin-polarised): 74 s on 16 vCPUs (AMD EPYC)."]}}